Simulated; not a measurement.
{"material": "amorphous Ta₅₉Hf₂₉Al₁₂ oxide", "family": "amorphous high-κ oxides", "design": {"base": "Ta", "second": "Al", "second_percent": 12, "third": "Hf", "third_percent": 29, "fourth": null, "fourth_percent": 0, "nitrogen": 0}, "nominal_atomic_percent": {"Al": 3.71, "Hf": 8.96, "O": 69.09, "Ta": 18.24}, "method": "One cell of this glass, which learned potentials quenched from the melt and DFT then relaxed. One cell's values scatter about the glass's. Springs kept the hot anions from pairing. So fast a quench leaves more disorder than a real glass has, and the composition may really crystallise or unmix. VASP then calculated the cells in r²SCAN+rVV10 at one k-point, without spin. A cell counts as relaxed if no force is over 0.15 eV/Å. A learned potential proposes how the ions follow a strain or a field, and directions in which it slides are pinned. That can leave one cell's modulus a fifth too high. The moduli are Voigt's averages, an upper bound. Neighbours are counted within 1.32 times the cation's usual distance to its three nearest anions, and their means are over the cations. The mean bond length averages each kind of bond's median. The formation energy is from the elements' crystals and molecules, whose runs had their own cutoff and k-meshes, with no correction. The electrons' responses are plain r²SCAN's. The spectrum is of independent electrons on a finer mesh, with the empty bands raised by HSE06's shift. Tauc's line is fitted where α is 30,000 to 200,000 per cm, and no gap is given where it ends well below the cells' lowest transitions. The index is at 633 nm, from ε∞ in a finite field, with that spectrum's dispersion.", "check_against_measurements": {"summary": "Against measurements on dense films and bulk glasses of oxides and oxynitrides, this method's mean error, and its root-mean-square error in a change, were: density 1% low and 5% (45 cases); Young's modulus 18% low and 21% (29 cases); index 1% high and 3% (34 cases); dielectric constant κ 3% low and 37% (76 cases); Tauc gap 13% low and 23% (31 cases, and 1 with no value). Over amorphous materials of all sorts, they were 1% high and 2% for 50 bond lengths, and 1% high and 13% for 53 coordination numbers. No formation energy or thermal conductivity was compared.", "properties": {"density": {"bar": "met", "least_change_taken_as_resolved": "12%"}, "Young's modulus": {"bar": "missed, with an error in a change of 21% (23% among films), against a bar of 11% and 64% for predicting no change", "least_change_taken_as_resolved": "26%"}, "refractive index": {"bar": "missed, with an error in a change of 4.1% among films, against a bar of 3.5% and 19% for predicting no change", "least_change_taken_as_resolved": "7%"}, "dielectric constant κ": {"bar": "missed, with an error in a change of 37% (45% among films), against a bar of 15% and 90% for predicting no change", "least_change_taken_as_resolved": "57%"}, "Tauc gap": {"bar": "missed, with an error in a change of 23%, against a bar of 9% and 39% for predicting no change", "least_change_taken_as_resolved": "26%"}, "mean bond length": {"bar": "missed, with an error in a change of 2.7% among films, against a bar of 2% and 22% for predicting no change", "least_change_taken_as_resolved": "4%"}, "mean coordination number": {"bar": "missed, with an error in a change of 13% (15% among films), against a bar of 10% and 69% for predicting no change", "least_change_taken_as_resolved": "17%"}}}, "atoms_in_the_cell": {"Al": 3, "Hf": 9, "O": 70, "Ta": 19}, "density_g_per_cm3": 7.898, "youngs_modulus_gpa": 124.206, "mean_coordination": 5.71, "mean_bond_length_angstrom": 1.996, "formation_energy_ev_per_atom": -3.21, "bulk_modulus_gpa": 89.42, "shear_modulus_gpa": 48.958, "failures": [], "structure_from_the_learned_potential": {"cubic_cell_side_angstrom": 11.101, "positions_angstrom": {"Al": [[0.974, 8.576, 1.101], [9.167, 4.244, 9.788], [8.421, 4.262, 5.384]], "Hf": [[6.286, 9.642, 9.518], [1.902, 2.657, 5.234], [6.384, 10.492, 1.753], [8.125, 1.602, 10.487], [4.494, 10.99, 7.068], [1.422, 8.693, 4.462], [8.578, 4.852, 1.892], [0.484, 7.824, 7.517], [10.345, 10.824, 5.61]], "O": [[2.976, 0.761, 6.035], [9.713, 0.288, 10.542], [5.496, 1.684, 7.025], [2.318, 3.597, 0.96], [10.634, 5.184, 1.847], [7.177, 0.242, 9.498], [3.533, 6.315, 8.209], [3.801, 1.698, 10.426], [2.55, 8.892, 0.211], [0.497, 9.388, 6.22], [5.331, 10.864, 5.088], [7.413, 10.99, 3.566], [7.343, 6.26, 3.136], [1.112, 7.771, 2.669], [9.66, 7.28, 7.502], [8.206, 6.334, 0.509], [4.061, 9.05, 6.612], [0.966, 5.833, 7.905], [9.631, 3.834, 6.648], [4.758, 6.019, 2.131], [10.36, 0.463, 7.644], [4.581, 3.906, 8.057], [7.556, 1.014, 1.26], [6.575, 4.09, 5.713], [7.52, 3.325, 2.523], [10.007, 1.312, 2.865], [4.145, 2.473, 4.636], [3.201, 4.27, 6.072], [4.676, 4.521, 0.06], [2.981, 9.841, 3.942], [1.99, 1.406, 3.575], [0.528, 1.973, 9.229], [5.962, 6.974, 7.186], [6.892, 8.231, 4.673], [4.354, 10.524, 8.984], [1.771, 10.913, 9.793], [1.238, 3.236, 7.167], [9.185, 2.664, 8.926], [6.452, 9.93, 7.226], [7.646, 8.178, 9.086], [2.47, 6.278, 11.058], [6.458, 2.745, 9.944], [2.212, 5.522, 2.826], [8.147, 6.123, 5.865], [9.342, 5.137, 3.947], [10.754, 7.113, 4.614], [4.931, 8.023, 9.898], [0.797, 4.111, 4.407], [9.078, 8.027, 2.564], [0.357, 1.926, 0.866], [0.277, 10.176, 1.313], [0.069, 1.644, 5.679], [8.651, 3.616, 0.237], [4.537, 6.763, 4.781], [2.493, 0.318, 1.344], [9.026, 9.068, 5.239], [2.119, 8.391, 8.604], [0.289, 10.436, 3.904], [10.685, 7.921, 0.206], [8.408, 2.563, 4.749], [8.418, 0.255, 5.928], [5.125, 10.359, 0.191], [4.92, 0.563, 2.583], [2.497, 3.826, 9.498], [5.59, 8.746, 2.453], [8.139, 5.328, 8.893], [7.567, 9.34, 0.393], [10.806, 9.204, 8.875], [10.898, 4.457, 10.198], [2.135, 7.387, 5.912]], "Ta": [[3.161, 7.677, 9.917], [0.989, 3.152, 10.672], [3.786, 0.445, 4.021], [2.415, 4.725, 7.836], [11.022, 10.947, 9.349], [5.677, 7.142, 3.32], [8.21, 1.686, 3.165], [7.883, 6.807, 7.847], [3.227, 5.2, 1.277], [0.365, 5.644, 3.43], [8.734, 7.263, 4.437], [4.74, 3.229, 9.855], [7.167, 10.086, 5.461], [0.664, 0.6, 2.258], [5.037, 3.249, 6.188], [10.571, 2.472, 7.45], [8.903, 8.011, 0.726], [4.177, 7.274, 6.571], [3.334, 10.994, 10.857]]}}, "structure_relaxed_by_dft": {"cubic_cell_side_angstrom": 10.95, "positions_angstrom": {"Al": [[0.906, 8.652, 0.635], [8.552, 4.231, 9.696], [8.229, 4.214, 5.342]], "Hf": [[6.298, 9.498, 9.479], [1.883, 2.479, 5.379], [6.28, 10.102, 1.823], [8.037, 1.482, 10.382], [4.478, 10.835, 7.042], [1.439, 8.538, 4.148], [8.479, 4.652, 1.821], [0.564, 7.808, 7.366], [10.265, 10.715, 5.451]], "O": [[2.948, 0.782, 6.101], [9.298, 0.007, 10.129], [5.55, 1.62, 7.026], [2.005, 3.796, 1.207], [10.601, 4.799, 1.629], [6.677, 0.469, 9.462], [3.614, 6.05, 8.271], [4.207, 1.768, 10.633], [2.504, 9.007, 10.758], [0.558, 9.263, 5.986], [5.379, 10.805, 5.095], [7.34, 10.667, 3.534], [7.154, 5.943, 3.097], [1.263, 8.256, 2.242], [9.55, 7.491, 7.333], [8.11, 5.756, 0.117], [4.195, 8.985, 6.294], [1.001, 5.835, 7.768], [9.512, 3.795, 6.488], [4.582, 5.517, 2.406], [10.403, 0.418, 7.617], [4.385, 3.591, 8.211], [7.454, 0.802, 1.265], [6.437, 4.175, 5.829], [7.372, 3.155, 2.255], [9.824, 1.178, 2.998], [4.213, 2.417, 4.635], [3.121, 4.066, 6.198], [4.406, 4.752, 10.932], [3.043, 9.735, 3.972], [2.01, 1.383, 3.582], [0.06, 2.114, 9.468], [5.893, 7.044, 7.183], [6.803, 8.07, 4.512], [4.31, 10.195, 8.914], [1.982, 0.409, 9.517], [1.154, 3.073, 7.301], [8.721, 2.619, 8.679], [6.54, 9.682, 7.275], [7.807, 7.909, 9.268], [2.353, 6.483, 0.009], [6.809, 3.347, 10.142], [2.009, 5.96, 2.868], [8.159, 6.086, 5.676], [9.239, 4.944, 3.782], [10.679, 6.993, 4.245], [5.096, 7.799, 9.925], [0.91, 3.95, 4.388], [8.824, 7.473, 2.164], [0.307, 2.005, 1.118], [0.281, 10.326, 0.661], [0.022, 1.647, 5.614], [9.096, 3.248, 0.277], [4.515, 6.485, 4.939], [2.542, 0.23, 1.414], [8.956, 8.942, 4.919], [2.566, 8.204, 8.087], [0.291, 10.248, 3.683], [10.446, 7.764, 10.933], [8.034, 2.567, 4.638], [8.357, 0.222, 5.9], [5.09, 10.138, 0.23], [4.965, 0.549, 2.545], [1.969, 3.902, 9.694], [5.31, 8.363, 2.374], [7.819, 5.225, 8.423], [7.436, 9.097, 0.433], [0.29, 9.153, 8.883], [10.321, 4.709, 9.714], [2.122, 7.255, 5.723]], "Ta": [[3.318, 7.592, 9.698], [0.331, 3.532, 10.818], [3.804, 0.49, 3.952], [2.29, 4.566, 7.988], [0.077, 10.91, 9.418], [5.514, 6.829, 3.386], [8.022, 1.538, 3.114], [7.753, 6.804, 7.577], [3.011, 5.292, 1.335], [0.299, 5.312, 3.374], [8.637, 7.179, 4.114], [4.974, 3.314, 9.97], [7.104, 9.885, 5.434], [0.718, 0.554, 2.165], [4.97, 3.179, 6.236], [10.263, 2.436, 7.493], [8.631, 7.608, 0.179], [3.918, 7.236, 6.589], [3.391, 10.95, 10.703]]}}, "run_times": ["melt and quench on the learned potential PET-MAD-S 1.6 (with VASP's single points, to correct its pressure), 6 runs (100 to 101 atoms): 3,345 to 10,514 s each on 4 vCPUs (AMD EPYC, Intel Xeon).", "r²SCAN+rVV10 relaxation in VASP, 6 runs (100 to 101 atoms): 469 to 3,301 s each on 16 vCPUs (AMD EPYC, Intel Xeon).", "r²SCAN response to a field in VASP, 4 runs (100 to 101 atoms): 1,968 to 2,494 s each on 16 vCPUs (AMD EPYC).", "r²SCAN+rVV10 force constants in VASP, 4 runs (100 to 101 atoms): 452 to 869 s each on 16 vCPUs (AMD EPYC, Intel Xeon).", "r²SCAN+rVV10 elastic constants in VASP, 6 runs (100 to 101 atoms): 797 to 1,522 s each on 16 vCPUs (AMD EPYC, Intel Xeon).", "HSE06 levels in VASP, 4 runs (100 to 101 atoms): 258 to 340 s each on 16 vCPUs (AMD EPYC, Intel Xeon).", "r²SCAN optical spectrum in VASP, 4 runs (100 to 101 atoms): 563 to 813 s each on 16 vCPUs (AMD EPYC, Intel Xeon)."]}